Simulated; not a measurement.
{"formula": "TaV3Te8", "space_group": "R-3m", "property": "orbital make-up of the electronic states", "method": {"name": "r²SCAN+rVV10, with Löwdin's projections of the states", "program": "our DFT code", "known_error": "In our tests on 61 crystals, our DFT code and VASP agreed within 0.05 eV on a centre and 1 point on a share nine times in ten, but another choice of orbitals often changes a share by 10 to 60% of itself, and typically moves a centre by 0.1 eV, or by 0.3 for an early metal's d and 0.7 for a metal's p."}, "notes": ["Our DFT code projects the states on free atoms' orbitals, made orthogonal by Löwdin's method, and our own script averages over energy, so counts and shares are approximate.", "A shell's centre is the mean energy of the middle 80% of its filled states, over all its element's atoms, and its marks are the means around their 10% and 90% points. Its count includes its share of the bonds, so a formally empty shell has one too.", "Energies are from the Fermi level, and states are counted down to −17 eV. A shell may have gaps between its marks, so its centre is a mean and needn't be a level. Weight in a distant band can pull a mark far out, and the centre too.", "Densities of states are of both spins, and are converged to about 5%, except beside narrow peaks and in dips. Those at the Fermi level are averaged over about 0.1 eV, so beside a steep edge they take in its tail.", "The rest of the states lies in shells that aren't named, such as most elements' outer s, or in no orbital, as between the atoms. Most metals' empty p shells aren't projected on, so their neighbours' counts and shares take in part of that weight.", "These states are calculated without spin–orbit coupling, which would split Ta 5d and Te 5p.", "The remaining notes are on the crystal's structure and ground state.", "r²SCAN+rVV10 can give a metal moments that are too large, or that the real one lacks, and can choose the wrong order."], "caution": "The crystal's structure or ground state is in some doubt; see the notes after the results.", "values": {"filled_shells": {"Ta 5d": {"electrons_per_atom": 3.9, "centre_eV": -2.97, "lower_mark_eV": null, "upper_mark_eV": -0.9}, "V 3d": {"electrons_per_atom": 3.9, "centre_eV": -1.67, "lower_mark_eV": -4.2, "upper_mark_eV": -0.4}, "Te 5s": {"electrons_per_atom": 1.8, "centre_eV": -11.18, "lower_mark_eV": -12.2, "upper_mark_eV": -7.7}, "Te 5p": {"electrons_per_atom": 4.3, "centre_eV": -2.8, "lower_mark_eV": -4.8, "upper_mark_eV": -1.0}}, "states_at_the_fermi_level_per_eV_per_atom": 0.51, "mean_states_per_eV_per_atom_in_ranges_from_the_fermi_level": {"−1.5 to 0 eV": 0.75, "−0.3 to 0 eV": 0.33, "0 to 0.3 eV": 0.44, "0 to 1.5 eV": 0.57}, "shares_at_the_fermi_level_percent": {"V 3d": 65, "Te 5p": 27, "Ta 5d": 6, "the rest": 2}, "states_at_the_fermi_level_per_eV_per_atom_of_its_element": {"Ta 5d": 0.35, "V 3d": 1.34, "Te 5s": 0.003, "Te 5p": 0.21}}, "structure": {"cell": {"a": 7.388, "c": 41.453}, "sites": [["Ta", "6c", 0, 0, 0.2492], ["V", "18h", 0.1499, 0.8501, 0.0832], ["Te", "6c", 0, 0, 0.1286], ["Te", "6c", 0, 0, 0.3812], ["Te", "18h", 0.1616, 0.8384, 0.4566], ["Te", "18h", 0.1658, 0.8342, 0.9597]], "relaxed_in": "r²SCAN+rVV10", "starting_structure": "a calculated one from the Alexandria database"}, "ground_state": {"method": "r²SCAN+rVV10", "program": "our DFT code", "energy_above_hull_meV_per_atom": 65, "magnetic_order": "ferromagnetic", "kind_of_order_is_decided_in_this_method": false}, "notes_on_the_results": {"notes": ["Part of Ta 5d lies far down, among the s bands, which pull its lower mark down to −7.6 eV, so that isn't given as a value.", "Within 1.5 eV of the Fermi level the density of states, per eV and atom and averaged over about 0.1 eV, is highest (1.01) at the lower end of that range. Within 1.5 eV of the Fermi level it is lowest (0.26) at −0.20 eV.", "The remaining notes are on the crystal's structure and ground state.", "The crystal's relaxation began in space group R-3m with 12 atoms in the primitive cell, and didn't keep that symmetry.", "The magnetic order is undecided, since the lowest states are too close to rank with confidence."]}, "run_times": {"this_property": ["Our DFT code, r²SCAN+rVV10 single point with density of states (48 atoms, 75 k-points, 486-point k-mesh for the density of states, spin-polarised): 31 min on 16 vCPUs (AMD EPYC)."]}}